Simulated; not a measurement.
{"formula": "C11H14BrNO3", "space_group": "P2_1", "property": "relaxed structure and formation energy", "method": {"name": "r²SCAN+rVV10", "program": "dft", "known_error": "On molecular and organic crystals with hydrogen in our tests, none with a Hubbard U, it put 14 formation energies 0.1 eV per atom below their measured enthalpies, and made volumes 5% too small, on average. Its competing phases and elements may have used any of our builds. Put on one zero, their energies agreed within 0.13 meV per atom in nine of ten, but about one magnetic run in fifty ended in another state."}, "notes": ["The hull is built from a list of measured and predicted phases of these elements, in the same method. Most of those were relaxed by a learned potential and then loosely by DFT, which in a few left the potential's cell as it was.", "The formation energy leaves out zero-point energy, which matters with so much hydrogen.", "The cohesive energy is relative to free atoms, and not to free molecules.", "An organic compound can lie far above the hull and still keep, since its bonds change only over high barriers.", "The groups are judged by their atoms' distances, and leave out bonds to metals.", "A label such as C1 counts that element's sites, in the structure's order.", "The formation energy is relative to graphite, H₂ molecules, O₂ molecules, N₂ molecules and solid Br₂.", "Our list of phases has no other structure of this formula, so none was compared.", "In a crystal of molecules, the gap in r²SCAN+rVV10 was typically 35 to 45% narrower than by G₀W₀ in our tests."], "structure": {"cell": {"a": 9.877, "b": 5.746, "c": 11.306, "beta": 114.67}, "sites": [["C", "2a", 0.0332, 0, 0.1817], ["C", "2a", 0.0504, 0.7428, 0.214], ["C", "2a", 0.09, 0.0348, 0.6973], ["C", "2a", 0.1769, 0.06, 0.8442], ["C", "2a", 0.1788, 0.0848, 0.6184], ["C", "2a", 0.2017, 0.6518, 0.2339], ["C", "2a", 0.2553, 0.3215, 0.6504], ["C", "2a", 0.2908, 0.2507, 0.8776], ["C", "2a", 0.3287, 0.3648, 0.7939], ["C", "2a", 0.366, 0.337, 0.5867], ["C", "2a", 0.4318, 0.5659, 0.5997], ["H", "2a", 0.041, 0.8609, 0.6729], ["H", "2a", 0.048, 0.0316, 0.0927], ["H", "2a", 0.0768, 0.5602, 0.8317], ["H", "2a", 0.0732, 0.9261, 0.448], ["H", "2a", 0.1173, 0.098, 0.2611], ["H", "2a", 0.1694, 0.4548, 0.6048], ["H", "2a", 0.2102, 0.4656, 0.2539], ["H", "2a", 0.2205, 0.6826, 0.1468], ["H", "2a", 0.2304, 0.898, 0.892], ["H", "2a", 0.2653, 0.9496, 0.6437], ["H", "2a", 0.2871, 0.7431, 0.3157], ["H", "2a", 0.3076, 0.2973, 0.483], ["H", "2a", 0.4137, 0.499, 0.8289], ["H", "2a", 0.4544, 0.2072, 0.6284], ["O", "2a", 0.0263, 0.7028, 0.3305], ["O", "2a", 0.0615, 0.1077, 0.885], ["O", "2a", 0.0868, 0.0836, 0.4835], ["N", "2a", 0.4811, 0.7515, 0.6123], ["Br", "2a", 0.3811, 0.327, 0.0581]], "relaxed_in": "r²SCAN+rVV10", "before_relaxation": {"source": "a measured one from the Crystallography Open Database", "space_group": "P2_1", "cell": {"a": 10.035, "b": 5.879, "c": 11.45, "beta": 113.63}, "sites": [["C", "2a", 0.0405, 0, 0.1782], ["C", "2a", 0.0507, 0.7539, 0.2152], ["C", "2a", 0.0878, 0.0576, 0.6952], ["C", "2a", 0.1715, 0.0704, 0.8392], ["C", "2a", 0.1793, 0.1022, 0.6191], ["C", "2a", 0.1965, 0.6497, 0.2401], ["C", "2a", 0.2581, 0.3299, 0.6533], ["C", "2a", 0.2871, 0.2516, 0.875], ["C", "2a", 0.3277, 0.3651, 0.7952], ["C", "2a", 0.3714, 0.3427, 0.5935], ["C", "2a", 0.4367, 0.5688, 0.6072], ["H", "2a", 0.037, 0.9139, 0.6713], ["H", "2a", 0.056, 0.0179, 0.102], ["H", "2a", 0.056, 0.5619, 0.838], ["H", "2a", 0.082, 0.9779, 0.462], ["H", "2a", 0.114, 0.0829, 0.245], ["H", "2a", 0.188, 0.4529, 0.6177], ["H", "2a", 0.198, 0.4939, 0.265], ["H", "2a", 0.208, 0.6599, 0.162], ["H", "2a", 0.215, 0.9259, 0.8747], ["H", "2a", 0.2506, 0.9789, 0.6412], ["H", "2a", 0.271, 0.7339, 0.308], ["H", "2a", 0.323, 0.3079, 0.5053], ["H", "2a", 0.4013, 0.4769, 0.8271], ["H", "2a", 0.446, 0.2299, 0.634], ["O", "2a", 0.0179, 0.7337, 0.327], ["O", "2a", 0.0597, 0.1223, 0.8818], ["O", "2a", 0.0918, 0.1074, 0.4862], ["N", "2a", 0.4844, 0.7486, 0.6196], ["Br", "2a", 0.3748, 0.3142, 0.0531]]}}, "values": {"formation_energy_eV_per_atom": -0.212, "energy_above_hull_meV_per_atom": 271, "cohesive_energy_eV_per_atom": 4.62, "band_gap_eV": 4.7, "gap_is_direct": false, "least_direct_gap_eV": 4.72, "density_g_per_cm3": 1.64, "volume_Å3_per_atom": 9.72, "magnetic_order": "none", "covalent_groups_of_non_metals_per_formula_unit": {"C11H14BrNO3": 1}, "dimensions_of_bonding": 0, "is_polar": true, "nearest_neighbours_Å": {"H–O": 0.98, "C–H": 1.09, "C–N": 1.16, "C–C": 1.33, "C–O": 1.41, "C–Br": 1.91}, "neighbours": {"C1 and C6": "3 H at 1.09 Å and 1 C at 1.51 Å", "C2": "2 O at 1.43 and 1.45 Å and 2 C at 1.51 Å", "C3, C4 and C5": "1 H at 1.09 to 1.10 Å, 1 O at 1.41 to 1.43 Å and 2 C at 1.50 to 1.53 Å", "C7": "1 H at 1.10 Å and 3 C (1 at 1.50, 1 at 1.52 and 1 at 1.54 Å)", "C8": "2 C at 1.33 and 1.50 Å (126° apart) and 1 Br at 1.91 Å", "C9": "1 H at 1.09 Å and 2 C at 1.33 and 1.50 Å (C–C–C 123°)", "C10": "2 H at 1.09 Å (107° apart) and 2 C at 1.45 and 1.54 Å (C–C–C 112°)", "C11": "1 N at 1.16 Å and 1 C at 1.45 Å (N–C–C 177°)", "H1, H2, H3, H5, H6, H7, H8, H9, H10, H11, H12, H13 and H14": "1 C at 1.09 to 1.10 Å", "H4": "1 O at 0.98 Å, facing 1 O at 1.76 Å (O–H···O 159°)", "O1 and O2": "2 C at 1.42 to 1.45 Å (108 to 109° apart)", "O3": "1 H at 0.98 Å and 1 C at 1.41 Å", "N": "1 C at 1.16 Å", "Br": "1 C at 1.91 Å"}, "lowest_mixture_of_other_formulas": [{"formula": "C", "share_of_atoms": 0.333}, {"formula": "H2O", "space_group": "R-3", "share_of_atoms": 0.3, "formation_energy_eV_per_atom": -1.067, "structure_is_from": "the Materials Project"}, {"formula": "NH4Br", "space_group": "P-43m", "share_of_atoms": 0.2, "formation_energy_eV_per_atom": -0.6, "structure_is_from": "the Materials Project"}, {"formula": "CH4", "space_group": "I-43m", "share_of_atoms": 0.167, "formation_energy_eV_per_atom": -0.258, "structure_is_from": "the Materials Project"}], "energy_above_that_mixture_meV_per_atom": 271}, "measured": ["Measured at 200 K: a = 10.035 Å, b = 5.879 Å, c = 11.450 Å and β = 113.63° (Journal of Organic Chemistry, 2011; COD 4026494). The relaxed volume is 5.8% smaller. In the measured cell, the relaxed fractional coordinates put every atom but H within 0.16 Å of its measured place, and every H within 0.32 Å. A measured place of H is often rough, above all where it was found with X-rays, which hardly see H and put it too near the atom that it is bonded to."], "notes_on_the_results": {"notes": ["DFT reaches this structure both by itself and after a learned potential has taken the relaxation's first steps. No distortion of lower symmetry was looked for, except any that an order of spins or orbitals brings, so the crystal may be unstable against one.", "Its volume ends 6% smaller than in the measured structure from which it began. The calculation leaves out thermal and zero-point expansion.", "The strongest bonds, judged by their lengths, form separate C₁₁H₁₄O₃NBr groups, and the shortest contact between those is H–O at 1.76 Å. Between atoms other than H it is O–O at 2.70 Å.", "No moments survive from a start with parallel spins.", "The band gap is indirect, from a point near k = (0.18, 0, 0.28) to a point near k = (0.2, 0.37, −0.22). The least direct gap lies at a point near k = (0.2, 0.37, −0.38). Here k is in the reciprocal axes of the conventional cell."]}, "run_times": {"relaxation_and_ground_state": ["The learned potential PET-MAD, first guess at the structure, which DFT may not use (60 atoms): 52 s on 4 vCPUs (AMD EPYC).", "r²SCAN+rVV10 single point, 2 runs (60 atoms, 16 k-points, spin-polarised): 14 to 27 s each on 16 vCPUs.", "r²SCAN+rVV10 relaxation, 3 runs (60 atoms): from 26 s (12 k-points, 11 steps) to 41 s (16 k-points, 15 steps) on 16 vCPUs (AMD EPYC), summing to 94 s.", "r²SCAN+rVV10 single point with band energies, 2 runs (60 atoms, 16 k-points): 13 s (bands at 26 k-points) and 44 s (bands at 61 k-points) on 16 vCPUs.", "Together these used 55 vCPU-minutes."]}}